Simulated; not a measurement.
{"formula": "K3Mg2PaS6", "space_group": "C2/m", "property": "relaxed structure and formation energy", "method": {"name": "r²SCAN", "program": "dft", "known_error": "On compounds of Pa to Cm in our tests, with or without rVV10, it missed over 50 measured formation enthalpies by 0.07 to 0.08 eV per atom and 147 volumes by 2.2% on average. Its competing phases and elements may have used any of our builds. Put on one zero, their energies agreed within 0.13 meV per atom in nine of ten, but about one magnetic run in fifty ended in another state."}, "notes": ["A learned potential took the relaxation's first steps, and DFT finished it. No distortion of lower symmetry was looked for, except any that an order of spins or orbitals brings, so the crystal may be unstable against one.", "The values with spin–orbit coupling rest on a further run, with no atom moved. All the others leave it out. With Pa to Cm we haven't tested the coupling's effect on the formation energy against measurement, and it can differ much between functionals and between programs.", "The hull is built from a list of measured and predicted phases of these elements, in the same method. Most of those were relaxed by a learned potential and then loosely by DFT, which in a few left the potential's cell as it was.", "In our tests the cohesive energies of Th to Cm missed by up to 1 eV per atom.", "A label such as K1 counts that element's sites, in the structure's order.", "The formation energy is relative to bcc K, hcp Mg, tetragonal Pa and orthorhombic S₈.", "Our list of phases has no other structure of this formula, so none was compared.", "Few compounds of Pa have been made, so a missing competing phase is likelier than usual.", "Protactinium has no stable isotope, so this crystal is radioactive.", "The gap in r²SCAN is typically 20 to 30% too narrow, by our tests.", "With spin–orbit coupling a gap in r²SCAN is usually too narrow, so it needn't be nearer the real one than the gap without."], "structure": {"cell": {"a": 6.75, "b": 11.696, "c": 7.643, "beta": 107.05}, "sites": [["K", "2a", 0, 0, 0], ["K", "4g", 0, 0.3304, 0], ["Mg", "4h", 0, 0.1663, 0.5], ["Pa", "2d", 0, 0.5, 0.5], ["S", "4i", 0.2339, 0, 0.6972], ["S", "8j", 0.2316, 0.334, 0.6961]], "relaxed_in": "r²SCAN", "before_relaxation": {"source": "a calculated one from the Alexandria database", "space_group": "C2/m", "cell": {"a": 6.78, "b": 11.75, "c": 7.695, "beta": 107.03}, "sites": [["K", "2a", 0, 0, 0], ["K", "4g", 0, 0.3308, 0], ["Mg", "4h", 0, 0.1665, 0.5], ["Pa", "2d", 0, 0.5, 0.5], ["S", "4i", 0.2343, 0, 0.6963], ["S", "8j", 0.231, 0.3343, 0.6956]]}}, "values": {"formation_energy_eV_per_atom": -1.719, "energy_above_hull_meV_per_atom": 12, "cohesive_energy_eV_per_atom": 4.23, "band_gap_eV": 2.34, "gap_is_direct": false, "least_direct_gap_eV": 2.36, "density_g_per_cm3": 3.39, "volume_Å3_per_atom": 24.04, "magnetic_order": "none", "formation_energy_with_spin_orbit_eV_per_atom": -1.725, "band_gap_with_spin_orbit_eV": 2.22, "least_direct_gap_with_spin_orbit_eV": 2.22, "dimensions_of_bonding": 3, "is_polar": false, "nearest_neighbours_Å": {"Pa–S": 2.66, "Mg–S": 2.67, "K–S": 3.15}, "neighbours": {"K1": "6 S at 3.16 Å [KS₆ octahedron, angles 76 to 104°]", "K2": "6 S (2 at 3.15, 2 at 3.16 and 2 at 3.17 Å) [KS₆ octahedron, angles 76 to 105°]", "Mg": "6 S (4 at 2.67 and 2 at 2.68 Å) [MgS₆ octahedron, angles 86 to 94°]", "Pa": "6 S at 2.66 Å [PaS₆ octahedron, angles 86 to 94°]", "S1": "1 Pa at 2.66 Å, 2 Mg at 2.67 Å and 3 K (1 at 3.16 and 2 at 3.17 Å)", "S2": "1 Pa at 2.66 Å, 2 Mg at 2.67 and 2.68 Å and 3 K (1 at 3.15 and 2 at 3.16 Å)"}, "shortest_distances_of_other_pairs_Å": {"K–K": 3.86, "Mg–Mg": 3.89, "Mg–Pa": 3.9}, "lowest_mixture_of_other_formulas": [{"formula": "K3PaS4", "space_group": "P2/c", "share_of_atoms": 0.667, "formation_energy_eV_per_atom": -1.758, "structure_is_by_analogy": true}, {"formula": "MgS", "space_group": "Fm-3m", "share_of_atoms": 0.333, "formation_energy_eV_per_atom": -1.677, "structure_is_from": "the Materials Project"}], "energy_above_that_mixture_meV_per_atom": 12}, "notes_on_the_results": {"notes": ["Through its 6 S, Mg shares edges with 3 Mg and 3 Pa. Through its 6 S, Pa shares edges with 6 Mg. That count leaves out K.", "No moments survive from a start with parallel spins.", "The band gap is indirect, from a point near k = (0.66, 0, −0.07) to the zone-boundary point k = (0, 1, 0.5). The least direct gap lies at a point near k = (0.66, 0, −0.12). Here k is in the reciprocal axes of the conventional cell."]}, "run_times": {"relaxation_and_ground_state": ["The learned potential PET-MAD, first guess at the structure, which DFT may not use (12 atoms): 11 s on 4 vCPUs (Intel Xeon).", "r²SCAN single point, 2 runs (12 atoms): 9 s (40 k-points, spin-polarised) and 9 s (3×3×3 k-mesh) on 4 vCPUs.", "r²SCAN single point (12 atoms, 180 k-points): 8 s on 16 vCPUs (Intel Xeon).", "r²SCAN relaxation (12 atoms, 40 k-points, 4 steps): 9 s on 16 vCPUs (Intel Xeon).", "r²SCAN single point with band energies (12 atoms, 40 k-points, bands at 77 k-points): 7 s on 16 vCPUs (Intel Xeon).", "r²SCAN single point with band energies (12 atoms, 40 k-points, bands at 39 k-points): 19 s on 4 vCPUs (Intel Xeon).", "r²SCAN+SOC single point with band energies, 2 runs (12 atoms, 3×3×3 k-mesh): 8 s (with a search for the band edges over many further k-points) and 11 s (bands at 13 k-points) on 16 vCPUs (Intel Xeon).", "Together these used 15 vCPU-minutes."]}}